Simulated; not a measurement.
{"material": "Al₀.₆₂₅Ga₀.₃₇₅N/Al₀.₄₃₇₅Ga₀.₅₆₂₅N on GaN(0001)", "family": "junctions of wurtzite nitrides and oxides", "design": {"substrate": "GaN", "face": "0001", "first": "Al0.625Ga0.375N", "second": "Al0.4375Ga0.5625N"}, "junction": "Al₀.₆₂₅Ga₀.₃₇₅N/Al₀.₄₃₇₅Ga₀.₅₆₂₅N on GaN(0001)", "substrate": "GaN", "face": "0001", "method": "VASP. Each layer is strained to the substrate's lattice and relaxed in r²SCAN+rVV10. Its band edges are HSE06's, plus the shift that spin–orbit coupling gives the valence edge in r²SCAN. A superlattice of the two, relaxed in r²SCAN, lines them up. An alloy's conduction edge is the centre of its lowest unfolded valley.", "check_against_measurements": {"summary": "Against ten measured wurtzite junctions, all with GaN or ZnO as one side, changes in the barrier for holes were worse than predicting none. That comes from ScAlN on GaN, which missed a second-hand value (Jin et al., 2020, as quoted by Lonergan et al., 2026) by 0.79 eV. Our DFT code gives the same barrier within 0.01, and the cause is unchecked. Scandium was left out of these rules after that was seen. The other nine missed by 0.07 on average, where their measured barriers average only 0.11 and none is over 0.25, so they miss the bar too. Of four barriers for electrons, two came out at about half the measured value, and one at over twice it. Larger barriers are unchecked, and the gaps weren't scored.", "properties": {"barrier for electrons": {"bar": "missed, with only four measured junctions against the six needed, which were 0.18 eV off on barriers that average 0.33", "least_change_taken_as_resolved": "0.35 eV"}, "barrier for holes": {"bar": "missed, with an error in a change of 0.25 eV, or 0.09 without one junction with scandium, where predicting no change has 0.17 and the bar is half of that", "least_change_taken_as_resolved": "0.35 eV"}}, "failed": {"barrier for holes, counting one junction with scandium, which was then left out of the family": "an error in a change of 0.25 eV, against a bar of 0.09 and 0.17 for predicting no change"}}, "limits": "The atoms are at rest and the interfaces abrupt. Each layer is taken as coherent and uniform, whether or not it could be grown so. This method's gaps are mostly too small, by up to about 0.3 eV in cubic III–V compounds, 0.5 in cubic II–VI ones and 0.9 in ZnO, so it can close a narrow gap that is really open. On this polar face the layers' polarisation gives them fields. The barriers are the steps at the interfaces, without those. An alloy's small cell can split its top valence bands without any strain, which lifts its valence edge. The small cell also mixes the valleys, so the conduction edge can lie 0.3 eV above the cell's lowest level, and is then uncertain by about 0.1. The line-up is the mean over two cuts of the alloy's cell, of which the first is shown.", "definition": "A barrier is the step in energy that a carrier meets in passing from the first layer into the second, as the mean of the superlattice's two interfaces. For electrons it is the second layer's conduction edge less the first's, and for holes the first layer's valence edge less the second's.", "barriers_eV": {"HSE06": {"electrons": -0.253, "holes": -0.056}, "HSE06 with spin–orbit coupling": {"electrons": -0.253, "holes": -0.055}}, "alignment_as_calculated": "of type I, with both carriers in the second layer, though its smaller barrier is near enough to zero for the method's error to change the type", "fields_along_0001_in_the_superlattices_layers_MV_per_cm": [1.0, -1.4], "first_layer": {"material": "Al0.625Ga0.375N", "cell": "one special quasirandom structure of 32 atoms", "unstrained_a_by_Vegards_law_A": 3.132, "mean_strain_in_plane_percent": 1.6, "strain_along_growth_axis_percent": -0.67, "mean_tensile_stress_in_plane_GPa": 7.4, "mean_bond_lengths_A": {"Al–N": 1.909, "Ga–N": 1.958}, "band_gap_eV": {"HSE06": 4.31, "HSE06 with spin–orbit coupling": 4.31}, "HSE06_valleys_above_conduction_edge_eV": {"Γ": [0.0], "U": [1.48, 1.5, 1.48], "K": [2.02], "M": [2.07, 2.17, 2.07]}, "r2SCAN_splitting_of_top_two_valence_bands_by_strain_and_the_cells_low_symmetry_eV": 0.2, "structure_before_relaxing": {"cell_A": [[6.364, 0.0, 0.0], [-3.182, 5.511, 0.0], [0.0, 0.0, 10.002]], "symbols": ["Al", "N", "Al", "N", "Al", "N", "Ga", "N", "Al", "N", "Ga", "N", "Ga", "N", "Al", "N", "Al", "N", "Al", "N", "Al", "N", "Ga", "N", "Al", "N", "Ga", "N", "Ga", "N", "Al", "N"], "positions_A": [[0.0, 1.837, 1.25], [0.0, 1.837, 3.126], [1.591, 0.919, 3.751], [1.591, 0.919, 0.625], [0.0, 1.837, 6.252], [0.0, 1.837, 8.127], [1.591, 0.919, 8.752], [1.591, 0.919, 5.626], [-1.591, 4.593, 1.25], [-1.591, 4.593, 3.126], [0.0, 3.674, 3.751], [0.0, 3.674, 0.625], [-1.591, 4.593, 6.252], [-1.591, 4.593, 8.127], [0.0, 3.674, 8.752], [0.0, 3.674, 5.626], [3.182, 1.837, 1.25], [3.182, 1.837, 3.126], [4.773, 0.919, 3.751], [4.773, 0.919, 0.625], [3.182, 1.837, 6.252], [3.182, 1.837, 8.127], [4.773, 0.919, 8.752], [4.773, 0.919, 5.626], [1.591, 4.593, 1.25], [1.591, 4.593, 3.126], [3.182, 3.674, 3.751], [3.182, 3.674, 0.625], [1.591, 4.593, 6.252], [1.591, 4.593, 8.127], [3.182, 3.674, 8.752], [3.182, 3.674, 5.626]]}, "structure_after_relaxing": {"cell_A": [[6.364, 0.0, 0.0], [-3.182, 5.511, 0.0], [0.0, 0.0, 10.031]], "symbols": ["Al", "N", "Al", "N", "Al", "N", "Ga", "N", "Al", "N", "Ga", "N", "Ga", "N", "Al", "N", "Al", "N", "Al", "N", "Al", "N", "Ga", "N", "Al", "N", "Ga", "N", "Ga", "N", "Al", "N"], "positions_A": [[0.0, 1.837, 1.245], [0.0, 1.796, 3.141], [1.591, 0.921, 3.728], [1.591, 0.924, 0.697], [-0.0, 1.832, 6.235], [-0.0, 1.876, 8.135], [1.591, 0.928, 8.77], [1.591, 0.957, 5.64], [-1.591, 4.59, 1.218], [-1.591, 4.634, 3.114], [-0.0, 3.675, 3.722], [0.0, 3.665, 0.653], [-1.591, 4.598, 6.261], [-1.591, 4.555, 8.224], [0.0, 3.667, 8.777], [0.0, 3.638, 5.671], [3.182, 1.837, 1.245], [3.182, 1.796, 3.141], [4.773, 0.921, 3.727], [4.773, 0.924, 0.697], [3.182, 1.832, 6.235], [3.182, 1.876, 8.135], [4.773, 0.928, 8.77], [4.773, 0.957, 5.64], [1.591, 4.59, 1.218], [1.591, 4.634, 3.114], [3.182, 3.675, 3.722], [3.182, 3.665, 0.653], [1.591, 4.598, 6.261], [1.591, 4.555, 8.224], [3.182, 3.667, 8.777], [3.182, 3.638, 5.671]]}}, "second_layer": {"material": "Al0.4375Ga0.5625N", "cell": "one special quasirandom structure of 32 atoms", "unstrained_a_by_Vegards_law_A": 3.147, "mean_strain_in_plane_percent": 1.11, "strain_along_growth_axis_percent": -0.41, "mean_tensile_stress_in_plane_GPa": 5.3, "mean_bond_lengths_A": {"Al–N": 1.905, "Ga–N": 1.956}, "band_gap_eV": {"HSE06": 4.002, "HSE06 with spin–orbit coupling": 4.003}, "HSE06_valleys_above_conduction_edge_eV": {"Γ": [0.0], "U": [1.68, 1.68, 1.68], "M": [2.38, 2.34, 2.36], "K": [2.34]}, "r2SCAN_splitting_of_top_two_valence_bands_by_strain_and_the_cells_low_symmetry_eV": 0.102, "structure_before_relaxing": {"cell_A": [[6.364, 0.0, 0.0], [-3.182, 5.511, 0.0], [0.0, 0.0, 10.111]], "symbols": ["Al", "N", "Al", "N", "Ga", "N", "Ga", "N", "Al", "N", "Al", "N", "Ga", "N", "Ga", "N", "Ga", "N", "Ga", "N", "Al", "N", "Ga", "N", "Ga", "N", "Al", "N", "Ga", "N", "Al", "N"], "positions_A": [[0.0, 1.837, 1.264], [0.0, 1.837, 3.16], [1.591, 0.919, 3.792], [1.591, 0.919, 0.632], [0.0, 1.837, 6.319], [0.0, 1.837, 8.215], [1.591, 0.919, 8.847], [1.591, 0.919, 5.687], [-1.591, 4.593, 1.264], [-1.591, 4.593, 3.16], [0.0, 3.674, 3.792], [0.0, 3.674, 0.632], [-1.591, 4.593, 6.319], [-1.591, 4.593, 8.215], [0.0, 3.674, 8.847], [0.0, 3.674, 5.687], [3.182, 1.837, 1.264], [3.182, 1.837, 3.16], [4.773, 0.919, 3.792], [4.773, 0.919, 0.632], [3.182, 1.837, 6.319], [3.182, 1.837, 8.215], [4.773, 0.919, 8.847], [4.773, 0.919, 5.687], [1.591, 4.593, 1.264], [1.591, 4.593, 3.16], [3.182, 3.674, 3.792], [3.182, 3.674, 0.632], [1.591, 4.593, 6.319], [1.591, 4.593, 8.215], [3.182, 3.674, 8.847], [3.182, 3.674, 5.687]]}, "structure_after_relaxing": {"cell_A": [[6.364, 0.0, 0.0], [-3.182, 5.511, 0.0], [0.0, 0.0, 10.137]], "symbols": ["Al", "N", "Al", "N", "Ga", "N", "Ga", "N", "Al", "N", "Al", "N", "Ga", "N", "Ga", "N", "Ga", "N", "Ga", "N", "Al", "N", "Ga", "N", "Ga", "N", "Al", "N", "Ga", "N", "Al", "N"], "positions_A": [[0.004, 1.837, 1.272], [0.036, 1.854, 3.171], [1.59, 0.916, 3.771], [1.558, 0.897, 0.693], [0.008, 1.84, 6.3], [0.004, 1.841, 8.246], [1.594, 0.918, 8.867], [1.627, 0.935, 5.672], [-1.596, 4.592, 1.271], [-1.597, 4.593, 3.182], [-0.005, 3.673, 3.758], [-0.037, 3.655, 0.704], [-1.592, 4.592, 6.301], [-1.624, 4.574, 8.258], [-0.006, 3.675, 8.879], [-0.002, 3.676, 5.651], [3.18, 1.845, 1.264], [3.147, 1.861, 3.213], [4.774, 0.922, 3.787], [4.807, 0.941, 0.676], [3.174, 1.842, 6.308], [3.175, 1.878, 8.216], [4.767, 0.924, 8.853], [4.738, 0.937, 5.739], [1.601, 4.588, 1.263], [1.597, 4.553, 3.218], [3.188, 3.675, 3.786], [3.222, 3.694, 0.616], [1.592, 4.583, 6.311], [1.621, 4.569, 8.273], [3.185, 3.67, 8.855], [3.184, 3.634, 5.678]]}}, "superlattice_before_relaxing": {"cell_A": [[6.364, 0.0, 0.0], [-3.182, 5.511, 0.0], [0.0, 0.0, 30.251]], "symbols": ["Al", "N", "Al", "N", "Al", "N", "Ga", "N", "Al", "N", "Ga", "N", "Ga", "N", "Al", "N", "Al", "N", "Al", "N", "Al", "N", "Ga", "N", "Al", "N", "Ga", "N", "Ga", "N", "Al", "N", "Al", "N", "Al", "N", "Al", "N", "Ga", "N", "Al", "N", "Al", "N", "Al", "N", "Ga", "N", "Al", "N", "Al", "N", "Ga", "N", "Ga", "N", "Al", "N", "Al", "N", "Ga", "N", "Ga", "N", "Ga", "N", "Ga", "N", "Al", "N", "Ga", "N", "Ga", "N", "Al", "N", "Ga", "N", "Al", "N", "Al", "N", "Al", "N", "Al", "N", "Al", "N", "Ga", "N", "Ga", "N", "Ga", "N", "Al", "N"], "positions_A": [[0.0, 1.837, 1.245], [0.0, 1.796, 3.141], [1.591, 0.921, 3.728], [1.591, 0.924, 0.697], [0.0, 1.832, 6.235], [-0.0, 1.876, 8.135], [1.591, 0.928, 8.77], [1.591, 0.957, 5.64], [-1.591, 4.59, 1.218], [-1.591, 4.634, 3.114], [-0.0, 3.675, 3.722], [0.0, 3.665, 0.653], [-1.591, 4.598, 6.261], [-1.591, 4.555, 8.224], [0.0, 3.667, 8.777], [0.0, 3.638, 5.671], [3.182, 1.837, 1.245], [3.182, 1.796, 3.141], [4.773, 0.921, 3.727], [4.773, 0.924, 0.697], [3.182, 1.832, 6.235], [3.182, 1.876, 8.135], [4.773, 0.928, 8.77], [4.773, 0.957, 5.64], [1.591, 4.59, 1.218], [1.591, 4.634, 3.114], [3.182, 3.675, 3.722], [3.182, 3.665, 0.653], [1.591, 4.598, 6.261], [1.591, 4.555, 8.224], [3.182, 3.667, 8.777], [3.182, 3.638, 5.671], [0.0, 1.837, 11.276], [0.0, 1.796, 13.172], [1.591, 0.921, 13.758], [1.591, 0.924, 10.727], [-1.591, 4.59, 11.249], [-1.591, 4.634, 13.144], [-0.0, 3.675, 13.753], [0.0, 3.665, 10.684], [3.182, 1.837, 11.276], [3.182, 1.796, 13.172], [4.773, 0.921, 13.758], [4.773, 0.924, 10.727], [1.591, 4.59, 11.249], [1.591, 4.634, 13.144], [3.182, 3.675, 13.753], [3.182, 3.665, 10.684], [0.004, 1.837, 16.318], [0.036, 1.854, 18.217], [1.59, 0.916, 18.817], [1.558, 0.897, 15.739], [0.008, 1.84, 21.346], [0.004, 1.841, 23.292], [1.594, 0.918, 23.913], [1.627, 0.935, 20.718], [-1.596, 4.592, 16.317], [-1.597, 4.593, 18.228], [-0.005, 3.673, 18.804], [-0.037, 3.655, 15.75], [-1.592, 4.592, 21.347], [-1.624, 4.574, 23.304], [-0.006, 3.675, 23.925], [-0.002, 3.676, 20.697], [3.18, 1.845, 16.31], [3.147, 1.861, 18.259], [4.774, 0.922, 18.833], [4.807, 0.941, 15.722], [3.174, 1.842, 21.354], [3.175, 1.878, 23.263], [4.767, 0.924, 23.899], [4.738, 0.937, 20.785], [1.601, 4.588, 16.309], [1.597, 4.553, 18.264], [3.188, 3.675, 18.832], [3.222, 3.694, 15.662], [1.592, 4.583, 21.357], [1.621, 4.569, 23.32], [3.185, 3.67, 23.901], [3.184, 3.634, 20.724], [0.004, 1.837, 26.455], [0.036, 1.854, 28.353], [1.59, 0.916, 28.953], [1.558, 0.897, 25.875], [-1.596, 4.592, 26.454], [-1.597, 4.593, 28.365], [-0.005, 3.673, 28.94], [-0.037, 3.655, 25.886], [3.18, 1.845, 26.447], [3.147, 1.861, 28.395], [4.774, 0.922, 28.969], [4.807, 0.941, 25.859], [1.601, 4.588, 26.445], [1.597, 4.553, 28.4], [3.188, 3.675, 28.968], [3.222, 3.694, 25.798]]}, "superlattice_after_relaxing": {"cell_A": [[6.364, 0.0, 0.0], [-3.182, 5.511, 0.0], [0.0, 0.0, 30.251]], "symbols": ["Al", "N", "Al", "N", "Al", "N", "Ga", "N", "Al", "N", "Ga", "N", "Ga", "N", "Al", "N", "Al", "N", "Al", "N", "Al", "N", "Ga", "N", "Al", "N", "Ga", "N", "Ga", "N", "Al", "N", "Al", "N", "Al", "N", "Al", "N", "Ga", "N", "Al", "N", "Al", "N", "Al", "N", "Ga", "N", "Al", "N", "Al", "N", "Ga", "N", "Ga", "N", "Al", "N", "Al", "N", "Ga", "N", "Ga", "N", "Ga", "N", "Ga", "N", "Al", "N", "Ga", "N", "Ga", "N", "Al", "N", "Ga", "N", "Al", "N", "Al", "N", "Al", "N", "Al", "N", "Al", "N", "Ga", "N", "Ga", "N", "Ga", "N", "Al", "N"], "positions_A": [[0.007, 1.835, 1.216], [0.004, 1.796, 3.117], [1.591, 0.923, 3.716], [1.589, 0.919, 0.622], [-0.001, 1.833, 6.23], [-0.001, 1.876, 8.133], [1.591, 0.929, 8.773], [1.591, 0.958, 5.631], [-1.589, 4.599, 1.201], [-1.59, 4.638, 3.097], [-0.0, 3.674, 3.708], [-0.002, 3.671, 0.631], [-1.592, 4.598, 6.257], [-1.592, 4.555, 8.224], [-0.0, 3.667, 8.779], [-0.001, 3.639, 5.661], [3.176, 1.834, 1.212], [3.179, 1.795, 3.114], [4.773, 0.923, 3.709], [4.776, 0.922, 0.683], [3.182, 1.833, 6.23], [3.182, 1.877, 8.133], [4.772, 0.928, 8.776], [4.773, 0.959, 5.626], [1.59, 4.592, 1.206], [1.59, 4.634, 3.1], [3.183, 3.674, 3.706], [3.185, 3.674, 0.641], [1.591, 4.599, 6.255], [1.591, 4.555, 8.222], [3.181, 3.667, 8.781], [3.182, 3.638, 5.66], [0.0, 1.839, 11.284], [0.001, 1.799, 13.181], [1.587, 0.915, 13.772], [1.59, 0.925, 10.733], [-1.59, 4.589, 11.255], [-1.589, 4.632, 13.148], [-0.006, 3.674, 13.781], [0.0, 3.665, 10.686], [3.18, 1.838, 11.289], [3.179, 1.796, 13.19], [4.775, 0.92, 13.767], [4.772, 0.924, 10.738], [1.589, 4.588, 11.262], [1.587, 4.629, 13.16], [3.186, 3.678, 13.772], [3.18, 3.665, 10.69], [0.004, 1.83, 16.296], [0.037, 1.851, 18.206], [1.591, 0.916, 18.817], [1.554, 0.892, 15.684], [0.008, 1.839, 21.349], [0.004, 1.84, 23.301], [1.594, 0.916, 23.919], [1.627, 0.936, 20.722], [-1.591, 4.601, 16.316], [-1.593, 4.597, 18.229], [-0.005, 3.671, 18.799], [-0.038, 3.655, 15.747], [-1.592, 4.591, 21.344], [-1.625, 4.573, 23.309], [-0.006, 3.676, 23.929], [-0.002, 3.673, 20.697], [3.178, 1.83, 16.294], [3.147, 1.854, 18.252], [4.775, 0.923, 18.831], [4.809, 0.938, 15.671], [3.175, 1.842, 21.355], [3.176, 1.878, 23.27], [4.767, 0.922, 23.908], [4.738, 0.937, 20.789], [1.592, 4.598, 16.309], [1.594, 4.556, 18.266], [3.189, 3.673, 18.818], [3.22, 3.696, 15.722], [1.593, 4.581, 21.354], [1.623, 4.568, 23.326], [3.186, 3.67, 23.908], [3.185, 3.631, 20.72], [0.006, 1.84, 26.466], [0.039, 1.859, 28.368], [1.587, 0.916, 28.971], [1.559, 0.896, 25.891], [-1.594, 4.591, 26.468], [-1.594, 4.591, 28.387], [-0.004, 3.671, 28.975], [-0.037, 3.656, 25.897], [3.18, 1.846, 26.464], [3.148, 1.862, 28.422], [4.781, 0.924, 28.983], [4.807, 0.94, 25.876], [1.599, 4.586, 26.46], [1.596, 4.55, 28.423], [3.189, 3.677, 28.993], [3.223, 3.694, 25.813]]}, "run_times": ["r²SCAN+rVV10 relaxation of a strained layer in VASP, 2 runs (32 atoms): 1,132 to 1,260 s each on 16 vCPUs (Intel Xeon).", "r²SCAN and HSE06 levels of a strained layer in VASP, 2 runs (32 atoms): 1,688 to 2,213 s each on 16 vCPUs (AMD EPYC).", "r²SCAN levels of a strained layer, without and with spin–orbit coupling, in VASP, 2 runs (32 atoms): 656 to 682 s each on 16 vCPUs (Intel Xeon).", "r²SCAN relaxation of the superlattice in VASP, 2 runs (96 atoms): 1,057 to 2,116 s each on 60 vCPUs (AMD EPYC)."]}